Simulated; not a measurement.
{"formula": "SrCu2GeSi", "space_group": "I4mm", "property": "surface energy and work function", "of": {"face": "(0 0 1)", "terminations": ["Sr, with Si at 1.30 Å beneath it as cut", "Ge, with 2 Cu at 1.32 Å beneath it as cut"]}, "method": {"name": "r²SCAN on a slab", "program": "dft", "known_error": "In our r²SCAN tests, work functions were 0.2 eV too low on average and up to 0.7 (37 faces of 16 crystals), and five elements' mean surface energies within 21% of measurement; compounds' are untested."}, "notes": ["The surface stress is rough: in our test on one face of a metal, it went from 0.8 to 1.9 N/m with the mesh and the thickness.", "The cut breaks 22.6 Sr–Cu (3.30 Å), 22.6 Sr–Ge (3.22 Å) and 5.6 Ge–Si (2.53 Å) bonds per nm², for the two new faces together.", "The slab's two sides differ, so its energy and stress are their means, and any pair of numbers is in the order of the terminations.", "The slab is bare and stoichiometric. A learned potential (PET-OMat) chose its cut and starting positions, from which r²SCAN relaxed it, with its middle held. A reconstruction may have been missed, and no other thickness was tried."], "structure": {"cell": {"a": 4.21, "c": 10.047}, "sites": [["Sr", "2a", 0, 0, 0], ["Cu", "4b", 0, 0.5, 0.2464], ["Ge", "2a", 0, 0, 0.3778], ["Si", "2a", 0, 0, 0.6295]], "relaxed_in": "r²SCAN", "starting_structure": "a calculated one from the Open Quantum Materials Database", "slab": {"atoms": 30, "thickness_A": 15.1, "surface_cell": {"a": 4.21, "b": 8.42, "gamma": 90.0}}}, "values": {"mean_surface_energy_J_per_m2": 1.22, "work_function_eV": [2.47, 4.65], "mean_tensile_surface_stress_averaged_over_directions_N_per_m": 0.0, "outer_atoms_move_out_from_slab_middle_A": [{"Sr": -0.1}, {"Ge": -0.36}]}, "ground_state": {"method": "r²SCAN", "program": "dft", "energy_above_hull_meV_per_atom": 29, "magnetic_order": "none"}, "notes_on_the_results": {"notes": ["Relaxing doubles the face's cell.", "Another cut of this face gives 1.29 J/m², as the mean of its two sides."]}, "run_times": {"this_property": ["The learned potential PET-OMat, first guess at the structure, which DFT may not use (5 atoms): 11 s on 4 vCPUs (Intel Xeon).", "The learned potential PET-OMat, screening and relaxations of candidate slabs, 3 runs (at most 112 atoms): from 32 s (1 face) to 4.3 min (13 faces) on 16 vCPUs, summing to 5.5 min.", "r²SCAN relaxation in a fixed cell, 5 runs (cell with vacuum): from 75 s (30 atoms, 45 k-points, 4 steps) to 3.9 min (40 atoms, 35 k-points, 5 steps) on 16 vCPUs (Intel Xeon), summing to 12 min.", "r²SCAN single point, 7 runs: from 33 s (20 atoms, 169 k-points, cell with vacuum) to 3.2 min (30 atoms, 91 k-points, cell with vacuum) on 16 vCPUs, summing to 11 min.", "r²SCAN single point, 2 runs (5 atoms): 1.7 min (2,873 k-points) and 2.5 min (2,275 k-points) on 4 vCPUs (Intel Xeon).", "Together these used 7.7 vCPU-hours.", "These runs were for 5 cuts of its faces together."]}}